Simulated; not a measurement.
{"formula": "P2O5", "space_group": "Fdd2", "property": "point defect", "of": {"defect": "interstitial O"}, "method": {"name": "r²SCAN supercell at one k-point, searched from several starting structures in PBEsol, corrected for its size, and set against HSE06's band edges", "program": "VASP 6.6.1, with our DFT code for the band edges and the permittivity, and pydefect 0.10.1 for the correction", "known_error": "This sort of defect wasn't checked systematically, but donors' levels deeper than 0.1 eV were 0.4 eV from measured ones on average, and anion vacancies' 0.6 eV; formation energies were 0.5 eV off for Schottky and Frenkel pairs, nearly all in halides, and a like calculation of neutral oxygen vacancies was 0.8 eV off."}, "notes": ["Charges from +2 to −2 were calculated, in a supercell of 84 atoms whose images lie 10.6 Å apart. There, at one mean-value k-point, away from Γ, VASP relaxed 19 defect structures with PBEsol, and then, with r²SCAN, the best at each charge that the defect held. A relaxation stops, often at its first step in the second functional, once it is predicted to gain under 4 meV more in the first or 8 meV in the second, and that gain is counted. One that runs out of steps may have up to 50 meV left. The size correction (after Kumagai and Oba) uses a static permittivity of 3.5 to 5.6 by axis.", "Each charge's spin was chosen at a k-point that splits degenerate levels, and in PBEsol unless another came close there, so a higher one may be the true one. Only its likeliest places were calculated, so a lower one may have been missed. Only the nearest neighbours are listed, so longer bonds may be left out.", "The remaining notes are on the crystal's structure and ground state.", "A real form can lie above another if it is made at high pressure or temperature. DFT can also misrank two forms, as r²SCAN puts rutile above anatase, and hcp Co above bcc.", "The gap in r²SCAN is typically 20 to 30% too narrow, by our tests."], "caution": "Some of these results are doubtful; see the notes after them.", "structure": {"cell": {"a": 8.137, "b": 16.367, "c": 5.32}, "sites": [["P", "16b", 0.0802, 0.0753, 0], ["O", "8a", 0, 0, 0.1431], ["O", "16b", 0.0709, 0.3637, 0.4746], ["O", "16b", 0.0842, 0.3062, 0.0188]], "relaxed_in": "r²SCAN", "starting_structure": "a measured one from the Crystallography Open Database"}, "values": {"stable_charges": null, "transition_levels": null, "formation_energy_with_fermi_level_at_valence_band_top_eV": null, "formation_energy_with_fermi_level_in_mid_gap_eV": null}, "ground_state": {"method": "r²SCAN", "program": "our DFT code", "energy_above_hull_meV_per_atom": 7, "magnetic_order": "none"}, "notes_on_the_results": {"notes": ["The band edges are HSE06's, by our DFT code, 7.6 eV apart. Aligned by the mean electrostatic potential, HSE06's valence-band top lies 0.85 eV below r²SCAN's, and its conduction-band bottom 0.42 eV above r²SCAN's, whose gap is 6.34 eV with the supercell's settings. Unless it is said below, a deep level stays put while those edges move, so its depth changes by that edge's shift.", "The defect's levels aren't settled, since at a charge of −1 a run didn't finish or didn't settle.", "The study goes on without counting those runs of the defect, so none of the numbers below is settled. As the Fermi level rises through the gap, the defect's charge goes from +2 to +1, then 0, then −1, then −2. (+2/+1) lies 0.17 eV above the valence-band top and 7.45 eV below the conduction-band bottom. (+1/0) lies 1.62 eV above the valence-band top and 6.00 eV below the conduction-band bottom. (0/−1) lies 3.51 eV above the valence-band top and 4.11 eV below the conduction-band bottom. (−1/−2) lies 3.82 eV above the valence-band top and 3.80 eV below the conduction-band bottom.", "At a charge of −2, it has 2 P at 1.66 Å. At a charge of −1, with one unpaired electron and 90% of the atoms' spin on two O, it has 2 P at 1.68 to 1.81 Å. At a charge of 0, it has 1 O at 1.56 Å and 1 P at 1.64 Å. At a charge of +1, with one unpaired electron and 76% of the atoms' spin on one O, it has 1 O at 1.42 Å. At a charge of +2, it has 2 O at 1.48 Å.", "Formation energy, not settled: 2.92 eV with the Fermi level in mid-gap (1.43 eV at the valence-band top and −4.69 eV at the conduction-band bottom), under the conditions of growth that favour the defect most, with a chemical potential, counted from the element at 0 K, of −1.10 eV for O, in equilibrium with O₂ gas at 1000 K and 1 bar. Under the conditions that favour it least, it costs 1.86 eV more. Where the energy is below zero, the defect would form until it had moved the Fermi level.", "At a charge of −2 the defect can capture a hole from the valence-band top, which frees 3.82 eV. Its luminescence isn't settled, since its levels aren't, so these numbers are only for information. The atoms then move, by 3.4 amu^½ Å in mass-weighted distance, and give 1.18 eV to phonons, so the emission peaks at 2.64 eV. Of that relaxation, 0.32 eV is the correction for the cell's size, mostly for the ions' polarisation beyond it. The motion and its forces are only those within the cell. By the forces that set off that motion, the phonons' mean energy is 66 meV, and so the Huang–Rhys factor is 18. That makes the band 0.66 eV wide at half its height in the cold, and 0.71 eV at 300 K. The two states' parabolas cross 1.5 eV up, which is the classical barrier to capture without light. Any error in HSE06's gap passes into these energies.", "At a charge of −1 at least one starting structure didn't settle, or rearranged the whole cell, and is left out. That near the valence-band top, and at so high a charge, (+2/+1) may not lie in the gap at all, given the error of the correction for the cell's size.", "The remaining notes are on the crystal's structure and ground state.", "The crystal lies 7 meV per atom above another structure of this formula, a measured one (COD 2003536) in space group Pnma, whose strongest bonds, judged by their lengths, form layers."]}, "run_times": {"this_property": ["Our DFT code, r²SCAN single point (14 atoms, 48 k-points): 12 s on 4 vCPUs (AMD EPYC).", "Our DFT code, HSE06 single point with band energies (14 atoms, 32 k-points, bands at 1 k-point): 31 s on 16 vCPUs (AMD EPYC).", "Our DFT code, r²SCAN single point with band energies (14 atoms, 96 k-points, bands at 4 k-points): 17 s on 4 vCPUs (AMD EPYC).", "Our DFT code, r²SCAN DFPT Γ-point phonons, permittivity and Born charges with their ground state (14 atoms, 48 k-points, further k-points of its own for the field's response): 18 s on 16 vCPUs (AMD EPYC).", "pydefect, finite-size charge corrections, 18 runs: 2 to 3 s each on 4 vCPUs, summing to 41 s.", "Its runs, timed or not, include those on the perfect crystal, and any on an element, but not those behind its hull of competing phases."]}}